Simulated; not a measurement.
{"formula": "CsBaInF6", "space_group": "Imma", "property": "refractive index and optical absorption", "method": {"name": "r²SCAN by independent particles, moved to HSE06's gap, without excitons, local fields, phonons or spin–orbit coupling", "program": "dft", "known_error": "In our tests on 54 crystals with direct gaps over 1.2 eV, it missed the refractive index measured below the gap by 3% on average, while Abbe numbers were about a quarter too high, and absorption near the edge was often only half the measured."}, "notes": ["The onsets rest on HSE06's gap, which is too narrow in such halides, and leave out excitons, which lower a real edge and so take back part of that error. In our tests on five, that gap lay from 1.5 eV under the measured edge of absorption to 0.3 above it.", "The remaining notes are on the crystal's structure and ground state.", "The gap of a halide in r²SCAN is typically 25 to 35% too narrow, by our tests."], "values": {"refractive_index_at_long_wavelengths": 1.46, "electronic_permittivity": 2.14, "refractive_index_at_589_nm": 1.47, "refractive_index_at_589_nm_by_polarisation": {"along a": 1.46, "along b": 1.48, "along c": 1.47}, "birefringence_at_long_wavelengths": 0.012, "birefringence_at_589_nm": 0.013, "abbe_number": 82, "onset_of_direct_absorption_at_1_per_μm_eV": 7.69, "onset_above_band_gap_eV": 1.03, "onset_of_direct_absorption_at_10_per_μm_eV": 8.15, "direct_absorption_at_589_nm_per_μm": 0, "efficiency_of_an_ideal_solar_cell_0.5_μm_thick_by_direct_absorption_percent": 0.0}, "structure": {"cell": {"a": 8.012, "b": 8.491, "c": 10.875}, "sites": [["Cs", "4e", 0, 0.25, 0.5959], ["Ba", "4a", 0, 0, 0], ["In", "4c", 0.25, 0.25, 0.25], ["F", "4e", 0, 0.25, 0.1803], ["F", "4e", 0, 0.25, 0.8748], ["F", "16j", 0.2142, 0.0802, 0.3815]], "relaxed_in": "r²SCAN", "starting_structure": "a calculated one from the Alexandria database"}, "ground_state": {"method": "r²SCAN", "program": "dft", "energy_above_hull_meV_per_atom": 55, "magnetic_order": "none"}, "notes_on_the_results": {"notes": ["Every transition is moved up by 1.32 eV, which makes the least direct gap 6.67 eV, as in HSE06. That is also its band gap, to within 0.02 eV.", "The transition across r²SCAN's least direct gap, at Γ, is weak: its Kane energy 2|p|²/m is 0.04 eV, as a mean over polarisations (0.00 along a, 0.11 along b and 0.00 along c). The first transition at that point whose mean Kane energy is 1 eV or more lies 1.09 eV higher.", "Direct absorption that is under 1 per μm, but can still matter in a thick piece, begins at the least direct gap of 6.67 eV.", "Some polarisation reaches 1 per μm at 7.53 eV, and at 7.77 eV all of them do, a spread of 0.24 eV. By axis, it is first reached at 7.72 eV along a, 7.77 eV along b and 7.53 eV along c.", "Up to 14 eV, the mean ε₂, smoothed by 0.1 eV, has peaks of 1.1 at 10.0 eV, 1.6 at 12.3 eV and 1.7 at 13.3 eV."]}, "run_times": {"this_property": ["HSE06 single point with band energies (18 atoms, 16 k-points, bands at 3 k-points): 21 s on 16 vCPUs (Intel Xeon).", "r²SCAN single point with independent-particle optics (18 atoms, 48 k-points, 155 bands, k·p interpolation between the k-points): 52 s on 4 vCPUs (AMD EPYC).", "r²SCAN single point with independent-particle optics (18 atoms, 48 k-points, 1 k-point for the optics, 52 empty bands): 12 s on 4 vCPUs (AMD EPYC).", "Together these used 9.9 vCPU-minutes."]}}